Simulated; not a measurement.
{"formula": "Sr4Ta2O9", "space_group": "P6_3/m", "property": "lattice thermal conductivity", "of": {"temperature_K": 300}, "method": {"name": "harmonic phonons by finite displacements in r²SCAN", "program": "Our DFT code for the forces and phonopy 4.13 for the interpolation, with our own scripts for the force constants and sums", "known_error": "In our tests of r²SCAN, 11 of 136 crystals with a measured structure had an imaginary mode, and in 7 crystals whose lowest mode was at 20i to 73i cm⁻¹, VASP's lay within 9 cm⁻¹ of it."}, "notes": ["The values leave out spin–orbit coupling.", "The remaining notes are on the crystal's structure and ground state.", "In a wide-gap oxide of Ti, V, Nb, Ta, Mo or W, the gap in r²SCAN is typically 0 to 15% below the measured edge of absorption, by our tests."], "caution": "Some of these results are doubtful; see the notes after them.", "values": {"conductivity_W_per_m_K": null}, "structure": {"cell": {"a": 5.886, "c": 15.69}, "sites": [["Sr", "2a", 0, 0, 0.25], ["Sr", "2b", 0, 0, 0], ["Sr", "4f", "1/3", "2/3", 0.1374], ["Ta", "4f", "1/3", "2/3", 0.6548], ["O", "6h", 0.4496, 0.04, 0.25], ["O", "12i", 0.0823, 0.3505, 0.6029]], "relaxed_in": "r²SCAN", "starting_structure": "a calculated one from the Materials Project"}, "ground_state": {"method": "r²SCAN", "program": "our DFT code", "energy_above_hull_meV_per_atom": 7, "magnetic_order": "none"}, "notes_on_the_results": {"notes": ["No conductivity was calculated, since the Boltzmann equation needs every phonon to be real.", "There are imaginary modes at 1 of the 5 wavevectors that were calculated. The lowest calculated mode is 33i cm⁻¹ at K. It has 73% of its kinetic energy on Sr and 18% on O. Sr moves furthest. So the crystal would distort at 0 K, unless zero-point motion prevents it. Heat can make such a structure stable, which harmonic phonons can't show.", "The remaining notes are on the crystal's structure and ground state.", "The crystal's relaxation began in space group P-1 with 30 atoms in the primitive cell, and ended within 0.03 Å of the higher symmetry of space group P6_3/m.", "The crystal lies 7 meV per atom above another structure of this formula, one from Alexandria in space group P2_1/c."]}, "run_times": {"this_property": ["Our DFT code, r²SCAN single point, 2 runs (30 atoms): 22 s (32 k-points) and 27 s (54 k-points) on 4 vCPUs (AMD EPYC).", "Our DFT code, r²SCAN single point, 93 runs: from 12 s (30 atoms, 32 k-points) to 74 s (90 atoms, 18 k-points) on 16 vCPUs, summing to 49 min.", "Our DFT code, r²SCAN DFPT permittivity and Born charges with their ground state (30 atoms, 24 k-points, further k-points of its own for the field's response): 40 s on 16 vCPUs (AMD EPYC).", "phonopy, phonon spectrum and thermal properties from given force constants (30 atoms): 13 s on 4 vCPUs (Intel Xeon).", "phonopy, phonon density of states from given force constants (30 atoms): 3 s on 4 vCPUs (Intel Xeon).", "Together these used 13 vCPU-hours."]}}